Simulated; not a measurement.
{"formula": "LaSF", "space_group": "P6_3/mmc", "property": "band gap", "method": {"name": "HSE06, without phonons or spin–orbit coupling, but for the values that name the coupling", "program": "dft", "known_error": "In our tests on 150 semiconductors to which it gave 1 to 4 eV, HSE06 missed the measured gap by 0.3 eV on average, and was up to about 1 eV too narrow in ionic ones."}, "notes": ["In our tests on 16 gaps under 4 eV, HSE06 with the coupling was 0.2 eV narrower than measured on average, and it can be 1 eV narrower in an ionic crystal."], "caution": "The crystal's structure or ground state is in some doubt; see the notes after the results.", "structure": {"cell": {"a": 4.308, "c": 17.547}, "sites": [["La", "2a", 0, 0, 0], ["La", "2c", "1/3", "2/3", 0.25], ["S", "4f", "1/3", "2/3", 0.0841], ["F", "2b", 0, 0, 0.25], ["F", "2d", "1/3", "2/3", 0.75]], "relaxed_in": "r²SCAN", "starting_structure": "a calculated one from the Alexandria database"}, "values": {"band_gap_eV": 3.91, "gap_type": "indirect", "valence_top_at": "Γ", "conduction_bottom_at": "M", "least_direct_gap_eV": 4.21, "least_direct_gap_at": "M", "band_gap_with_spin_orbit_eV": 3.86}, "measured": ["Measured on LaSF (P4/nmm): band gap 2.71 eV (powder, diffuse reflectance).", "Measured on LaSF (tetragonal, PbFCl type, P4/nmm): optical gap 3.0 eV (diffuse reflectance)."], "ground_state": {"method": "r²SCAN", "program": "dft", "energy_above_hull_meV_per_atom": 107, "band_gap_eV": 3.39, "magnetic_order": "none"}, "notes_on_the_results": {"notes": ["The gap with spin–orbit coupling is HSE06's, less the 0.05 eV that the coupling takes from the gap in r²SCAN on this structure.", "The remaining notes are on the crystal's structure and ground state.", "The crystal lies 107 meV per atom above another structure of this formula, a measured one (COD 1521890) in space group P4/nmm."]}, "run_times": {"this_property": ["HSE06 single point with band energies (12 atoms, 50 k-points, bands at 6 k-points): 21 s on 16 vCPUs (Intel Xeon).", "r²SCAN+SOC single point with band energies (12 atoms, 54 k-points, with a search for the band edges over many further k-points): 16 s on 16 vCPUs (Intel Xeon).", "Together these used 9.9 vCPU-minutes.", "Of these, the runs added for a study of the band edges with spin–orbit coupling (methods run: r²SCAN+SOC) used 4.3 vCPU-minutes.", "A calculation may also rest on runs that weren't added for it."]}}